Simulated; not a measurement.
{"formula": "Sr6P2NBr3", "space_group": "C2/m", "property": "effective masses", "method": {"name": "r²SCAN+rVV10 without spin–orbit coupling or phonons, as the bare bands' conductivity masses, averaged over each edge's carriers at 300 K", "program": "The DFT code and BoltzTraP2 26.3.1", "known_error": "We have no test on bands as narrow as its holes', whose masses depend strongly on the functional, and whose real carriers often hop as small polarons, while in our tests the electrons' masses of 12 semiconductors were 8% off HSE06's."}, "notes": ["A carrier's mass is the harmonic mean over directions.", "The distance to the next band is the least at one k-point, among the states within 0.1 eV of the edge.", "Coordinates of k are in the reciprocal axes of the conventional cell.", "The remaining notes are on the crystal's structure and ground state.", "The gap in r²SCAN+rVV10 is typically 20 to 30% too narrow, by our tests."], "structure": {"cell": {"a": 7.399, "b": 12.815, "c": 7.732, "beta": 108.62}, "sites": [["Sr", "4i", 0.2379, 0, 0.8019], ["Sr", "8j", 0.2188, 0.1523, 0.1995], ["P", "4g", 0, 0.3331, 0], ["N", "2a", 0, 0, 0], ["Br", "2d", 0, 0.5, 0.5], ["Br", "4h", 0, 0.1672, 0.5]], "relaxed_in": "r²SCAN+rVV10", "starting_structure": "a calculated one from the Alexandria database"}, "values": {"electron_mass_mₑ": 0.54, "electron_masses_by_direction_mₑ": {"at 11° from [10−1]": 0.5, "at 8° from [101]": 0.54, "along b": 0.6}, "electron_density_of_states_mass_mₑ": 1.3, "effective_density_of_conduction_states_at_300_K_per_cm3": 3.7e+19, "conduction_bottom_at": "zone-boundary point k = (0.5, 0.5, −0.5)", "distance_to_the_next_conduction_band_eV": 0.4, "hole_mass_mₑ": 4.0, "hole_masses_by_direction_mₑ": {"along b": 2.7, "at 3° from a": 2.8, "at 3° from the normal to the ab plane": 37}, "hole_density_of_states_mass_mₑ": 6.9, "effective_density_of_valence_states_at_300_K_per_cm3": 4.5e+20, "valence_top_at": "near k = (0.67, 0, −0.4)", "distance_to_the_next_valence_band_eV": 0.07}, "ground_state": {"method": "r²SCAN+rVV10", "program": "dft", "energy_above_hull_meV_per_atom": 27, "magnetic_order": "none"}, "run_times": {"this_property": ["r²SCAN+rVV10 single point with band energies, 5 runs (12 atoms, 3×3×3 k-mesh): from 12 s (bands at 261 k-points) to 29 s (bands at 292 k-points) on 16 vCPUs (Intel Xeon), summing to 99 s.", "r²SCAN+rVV10 single point with band energies, 2 runs (12 atoms, 3×3×3 k-mesh): 11 s (bands at 1 k-point) and 14 s (bands at 5 k-points) on 4 vCPUs (Intel Xeon).", "BoltzTraP2, band interpolation and Boltzmann transport (12 atoms, 7 bands, 573 irreducible k-points): 21 s on 4 vCPUs (AMD EPYC).", "Together these used 29 vCPU-minutes."]}}